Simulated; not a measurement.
{"guest": "Cl", "face": "Ti(0001)", "about": "Cl on the face and between the atoms under it. That bears on whether it gathers at the face of a growing film of Ti, or is buried in it.", "coverage": "1 Cl atom in the cell, or 1.9 on each nm²", "method": "Plane-wave PAW DFT in VASP 6.6.1, with its usual datasets at 450 eV. rev-vdW-DF2 made the structures, from the proposals of the learned potential PET-MAD. RPBE, BEEF-vdW and r²SCAN+rVV10 are single points on those, with all lengths scaled to each one's own lattice. The face is an ideal one, in a small cell with no other defect, and energies are electronic unless they say otherwise. The slab is Ti42, 11.5 Å thick with its lowest 14 atoms held, in a cell of 0.51 nm² by 25 Å. Its k-mesh is 3×3 for structures and 5×5 for energies, which are extrapolated from a Gaussian smearing of 0.2 eV, and have a dipole correction. The slab's runs have no spin, and each state was tested for a magnet from one start in rev-vdW-DF2. Against rev-vdW-DF2's, lengths are +1.8% in RPBE, +0.7% in BEEF-vdW, +0.6% in r²SCAN+rVV10. A depth is measured from the surface that a ball of radius 4 Å traces as it rolls over the film's nuclei. An atom is on the face where that is negative, shallow down to 2.15 Å, and deep from there to 4.3 Å.", "search": "PET-MAD relaxed 61 starts of the atom, on the face and under it, and found 8 minima that leave the other atoms on their sites. DFT relaxed the lowest few of each zone, and also started in up to three shallow holes where PET-MAD has no minimum. A zone's state is the lowest that ended there. Any structure in which whole planes of the film had slid was set aside, even if lower, since these values are for the unfaulted film. PET-MAD then tried 20 bands between near minima, and 48 pushes of the atom. A top is the highest saddle that DFT converged on the lowest route that was found between two states, and was followed down on both sides. A route may begin at any site on the face whose depth is less than −0.8 Å, since moves along the face are taken to be easier. A lower state or route may exist, and a hop this near the face needn't have the bulk's barrier. Last, as a test, each buried state with a film atom over 0.6 Å off its clean site was shaken at random, by about 0.08 Å an atom, and relaxed again. One such shake can miss an unstable state.", "known_errors": ["Our check against measurements, mostly quoted ones, had only lone atoms in pure metals, with no halogen and only two on a lattice site. It added the interstitials' zero-point energies. For the deepest H's energy against the enthalpy of solution in the bulk, in 14 cases (H), rev-vdW-DF2 was off by a mean 0.11 eV (24% of their mean size), and by 21% in the changes between them, which met our mark. The first figure is 42% in RPBE, 52% in BEEF-vdW and 23% in r²SCAN+rVV10. For the face's state against the deepest, beside the enthalpy of segregation, in 15 cases (C, S, Si and H), rev-vdW-DF2 was off by a mean 0.29 eV (23% of their mean size), and by 56% in the changes between them, which missed our mark. The first figure is 25% in RPBE, 25% in BEEF-vdW and 30% in r²SCAN+rVV10. Those on a lattice site were off by 0.70 eV (50%) and 0.75 eV (79%), against measurements that we had marked beforehand as weak.", "For the barriers against measured ones, most of which are of diffusion in the bulk and were set beside the inner hop's, in 15 cases (C, H, N and O), rev-vdW-DF2 was off by a mean 0.24 eV (18% of their mean size), and by 34% in the changes between them, which missed our mark. The first figure is 17% in RPBE, 19% in BEEF-vdW and 19% in r²SCAN+rVV10.", "In random samples, the differences between a case's states and tops moved by a mean 0.01 eV (1% of their mean size) and at most 0.10 eV, in 174 cases, with two more k-points each way in rev-vdW-DF2. Lone atoms' formation energies then moved by a mean 0.01 eV (1% of their mean size) and at most 0.14 eV, in 171 cases. The Bader charges' grid wasn't tested.", "Our DFT code, a second code with its own datasets, differed on the energies between states and tops by a mean 0.02 eV (1% of their mean size) and at most 0.14 eV, in 122 cases, and in r²SCAN+rVV10 by a mean 0.02 eV (1% of their mean size) and at most 0.15 eV, in 122 cases. It didn't repeat the formation energies.", "On lattice sites, a larger slab moved those differences in rev-vdW-DF2 by a mean 0.11 eV (13% of their mean size) and at most 0.53 eV, in 18 cases, and the formation energies by a mean 0.09 eV (5% of their mean size) and at most 0.59 eV, in 20 cases.", "Between the atoms, a larger slab moved those differences in rev-vdW-DF2 by a mean 0.08 eV (4% of their mean size) and at most 0.37 eV, in 9 cases, and the formation energies by a mean 0.05 eV (4% of their mean size) and at most 0.20 eV, in 9 cases.", "With three times the starts, on the same potential, 1 of 119 states and 1 of 15 tops were new or over 0.05 eV lower."], "states": {"on the face": {"formation_energy_eV": {"from": "HCl less ½ H2, in the gas", "rev-vdW-DF2": -2.86, "RPBE": -2.42, "BEEF-vdW": -2.72, "r²SCAN+rVV10": -3.15, "range": "0.73 eV, 26% of their mean size", "signs": "agree"}, "in_rev-vdW-DF2": {"depth_Å": -2.15, "height_over_the_clean_face's_outermost_atoms_Å": 1.81, "nearest_neighbours_Å": {"Ti": [2.5, 2.5, 2.5]}, "bader_charge_e": -0.75, "largest_move_of_a_film_atom_Å": 0.11, "strain_energy_of_the_film_without_its_guests_on_the_structures_mesh_eV": 0.07, "wavenumbers_cm-1": "129 132 229", "it_and_its_neighbours_Å": "Cl 0.00 0.00 1.81; Ti -0.58 1.67 0.04; Ti -1.15 -1.34 0.04; Ti 1.74 -0.33 0.04"}}, "shallow": {"formation_energy_eV": {"from": "HCl less ½ H2, in the gas", "rev-vdW-DF2": 0.22, "RPBE": 1.01, "BEEF-vdW": 0.67, "r²SCAN+rVV10": 0.05, "range": "0.96 eV, 197% of their mean size", "signs": "agree"}, "energy_over_that_on_the_face_eV": {"rev-vdW-DF2": 3.08, "RPBE": 3.43, "BEEF-vdW": 3.39, "r²SCAN+rVV10": 3.2, "range": "0.35 eV, 11% of their mean size", "signs": "agree"}, "in_rev-vdW-DF2": {"depth_Å": 0.37, "height_over_the_clean_face's_outermost_atoms_Å": -0.49, "nearest_neighbours_Å": {"Ti": [2.32, 2.33, 2.37, 2.38, 2.43, 2.49]}, "bader_charge_e": -1.28, "largest_move_of_a_film_atom_Å": 0.8, "strain_energy_of_the_film_without_its_guests_on_the_structures_mesh_eV": 1.83, "wavenumbers_cm-1": "242 278 319", "it_and_its_neighbours_Å": "Cl 0.00 0.00 -0.49; Ti 1.88 -0.94 0.51; Ti -1.20 1.77 0.43; Ti 0.92 1.37 -2.19; Ti -1.63 -1.48 0.40; Ti 0.43 -1.64 -2.23; Ti -1.84 0.11 -2.16"}}, "deep": {"formation_energy_eV": {"from": "HCl less ½ H2, in the gas", "rev-vdW-DF2": -0.23, "RPBE": 0.57, "BEEF-vdW": 0.29, "r²SCAN+rVV10": -0.29, "range": "0.86 eV, 249% of their mean size", "signs": "differ"}, "energy_over_that_on_the_face_eV": {"rev-vdW-DF2": 2.63, "RPBE": 2.99, "BEEF-vdW": 3.01, "r²SCAN+rVV10": 2.86, "range": "0.38 eV, 13% of their mean size", "signs": "agree"}, "in_rev-vdW-DF2": {"depth_Å": 3.06, "height_over_the_clean_face's_outermost_atoms_Å": -3.23, "nearest_neighbours_Å": {"Ti": [2.31, 2.31, 2.31, 2.33, 2.33, 2.33]}, "bader_charge_e": -1.28, "largest_move_of_a_film_atom_Å": 0.41, "strain_energy_of_the_film_without_its_guests_on_the_structures_mesh_eV": 1.0, "wavenumbers_cm-1": "311 313 353", "it_and_its_neighbours_Å": "Cl 0.00 0.00 -3.23; Ti -0.59 1.74 -4.63; Ti -1.22 -1.38 -4.63; Ti 1.80 -0.36 -4.63; Ti 1.20 1.38 -1.78; Ti -1.80 0.35 -1.78; Ti 0.60 -1.73 -1.78"}}}, "barriers": {"rates": "By transition-state theory for one atom, at kT/h over the highest in free energy of the top and the two states, with no tunnelling or count of equivalent paths. Only that atom vibrates, harmonically and as in rev-vdW-DF2, with modes under 50 cm⁻¹ raised to that. At a top it has the two modes across its own motion.", "°C": [200, 300, 400], "from the face to the shallow state": {"route": "PET-MAD's route has 1 saddle.", "inward": {"barrier_eV": {"rev-vdW-DF2": 3.21, "RPBE": 3.53, "BEEF-vdW": 3.48, "r²SCAN+rVV10": 3.38, "range": "0.32 eV, 9% of their mean size"}, "rev-vdW-DF2_zero_point_change_to_the_top_eV": 0.0, "rev-vdW-DF2_prefactor_at_300_°C_per_s": "1.7e+12", "log10_rate_constant_per_s": {"rev-vdW-DF2": [-22.0, -16.1, -11.9], "RPBE": [-25.4, -18.9, -14.3], "BEEF-vdW": [-24.9, -18.5, -13.9], "r²SCAN+rVV10": [-23.9, -17.6, -13.1], "range": [3.4, 2.8, 2.4]}}, "outward": {"barrier_eV": {"rev-vdW-DF2": 0.13, "RPBE": 0.1, "BEEF-vdW": 0.1, "r²SCAN+rVV10": 0.18, "range": "0.08 eV, 63% of their mean size"}, "rev-vdW-DF2_zero_point_change_to_the_top_eV": -0.02, "rev-vdW-DF2_prefactor_at_300_°C_per_s": "6.2e+12", "log10_rate_constant_per_s": {"rev-vdW-DF2": [11.5, 11.8, 12.0], "RPBE": [11.8, 12.0, 12.2], "BEEF-vdW": [11.9, 12.1, 12.2], "r²SCAN+rVV10": [11.0, 11.3, 11.6], "range": [0.9, 0.8, 0.6]}}, "top_in_rev-vdW-DF2": {"depth_Å": -0.18, "height_over_the_clean_face's_outermost_atoms_Å": -0.14, "nearest_neighbours_Å": {"Ti": [2.29, 2.29, 2.44, 2.46, 2.69, 2.73]}, "bader_charge_e": -1.13, "largest_move_of_a_film_atom_Å": 0.91, "strain_energy_of_the_film_without_its_guests_on_the_structures_mesh_eV": 1.88, "wavenumbers_cm-1": "219 342", "it_and_its_neighbours_Å": "Cl 0.00 0.00 -0.14; Ti 0.31 2.21 0.38; Ti -0.71 -2.11 0.40; Ti 2.34 -0.59 0.21; Ti -1.29 0.01 -2.23; Ti 1.47 1.05 -2.14; Ti -2.68 0.48 0.09"}, "minima_on_its_two_sides_in_rev-vdW-DF2": {"outer": {"is": "on the face", "depth_Å": -2.15, "eV_against_the_top_on_the_structures_mesh": -3.22}, "inner": {"is": "shallow", "depth_Å": 0.34, "eV_against_the_top_on_the_structures_mesh": -0.12}}}, "from the shallow state to the deep state": {"route": "PET-MAD's route has 2 saddles, of which DFT tried the highest 1.", "inward": {"no_single_barrier_or_rate": "In rev-vdW-DF2 on the structures' mesh, the route passes a minimum 3.10 eV under this state, at a depth of -2.2 Å, from which it has to climb 4.21 eV. That minimum would hold the atom, and the top's height wouldn't give the time that this way takes.", "top_over_this_state_eV": {"rev-vdW-DF2": 1.15, "RPBE": 1.25, "BEEF-vdW": 1.27, "r²SCAN+rVV10": 1.41, "range": "0.26 eV, 20% of their mean size"}}, "outward": {"no_single_barrier_or_rate": "Past its top, the route falls to a minimum 3.10 eV under the state that it leads to, at a depth of -2.2 Å, in rev-vdW-DF2 on the structures' mesh. That minimum would hold the atom, and the top's height wouldn't give the time that this way takes.", "top_over_this_state_eV": {"rev-vdW-DF2": 1.61, "RPBE": 1.69, "BEEF-vdW": 1.64, "r²SCAN+rVV10": 1.75, "range": "0.14 eV, 8% of their mean size"}}, "top_in_rev-vdW-DF2": {"depth_Å": 2.07, "height_over_the_clean_face's_outermost_atoms_Å": -2.15, "nearest_neighbours_Å": {"Ti": [2.23, 2.27, 2.32, 2.35, 2.38, 2.42]}, "bader_charge_e": -1.24, "largest_move_of_a_film_atom_Å": 0.95, "strain_energy_of_the_film_without_its_guests_on_the_structures_mesh_eV": 2.22, "wavenumbers_cm-1": "328 395", "it_and_its_neighbours_Å": "Cl 0.00 0.00 -2.15; Ti -2.08 -0.79 -2.25; Ti 2.18 0.46 -1.70; Ti -0.61 2.23 -2.24; Ti 0.78 -2.22 -2.05; Ti -0.51 0.57 0.11; Ti 0.01 0.50 -4.51"}, "minima_on_its_two_sides_in_rev-vdW-DF2": {"outer": {"is": "on the face", "depth_Å": -2.16, "eV_against_the_top_on_the_structures_mesh": -4.21}, "inner": {"is": "deep", "depth_Å": 2.67, "eV_against_the_top_on_the_structures_mesh": -0.9}}}}, "doubts": ["Some of these results are doubtful; see the notes after them."], "notes_on_the_results": {"doubts": ["The clean slab is 0.02 eV lower with spin in rev-vdW-DF2, with a moment of 5.1 μB. Every method's energy includes that gain, and the structure wasn't relaxed with it.", "The top before the deep state has a whole plane of the film shifted sideways by 0.4 Å, so its energy may depend on the slab's size."]}, "run_times": ["rev-vdW-DF2 single points on a crystal at several volumes in VASP (2 atoms): 539 s on 16 vCPUs (AMD EPYC).", "RPBE single points on a crystal at several volumes in VASP (2 atoms): 63 s on 16 vCPUs (AMD EPYC).", "BEEF-vdW single points on a crystal at several volumes in VASP (2 atoms): 542 s on 16 vCPUs (AMD EPYC).", "r²SCAN+rVV10 single points on a crystal at several volumes in VASP (2 atoms): 160 s on 16 vCPUs (AMD EPYC).", "a search with the learned potential PET-MAD, 6 runs (42 to 43 atoms): 19 to 1,018 s each on 16 vCPUs (AMD EPYC, Intel Xeon).", "rev-vdW-DF2 relaxation of a slab in VASP, with the learned potential PET-MAD choosing the steps, 12 runs (42 to 43 atoms): 1,009 to 9,366 s each on 16 vCPUs (AMD EPYC, Intel Xeon).", "rev-vdW-DF2 single point on a slab in VASP, with Bader's charges by critic2, 7 runs (42 to 43 atoms): 1,721 to 3,403 s each on 16 vCPUs (AMD EPYC, Intel Xeon).", "RPBE, BEEF-vdW and r²SCAN+rVV10 single points on a slab in VASP, 6 runs (42 to 43 atoms): 4,096 to 7,715 s each on 16 vCPUs (AMD EPYC, Intel Xeon).", "rev-vdW-DF2 test for spin in VASP (42 atoms): 10,992 s on 16 vCPUs (AMD EPYC).", "rev-vdW-DF2 test for spin, force constants of a guest, and single point without it in VASP, 5 runs (43 atoms): 9,766 to 14,818 s each on 16 vCPUs (AMD EPYC, Intel Xeon).", "rev-vdW-DF2 search for a saddle in VASP, with the learned potential PET-MAD choosing the steps, 2 runs (43 atoms): 4,792 to 6,860 s each on 16 vCPUs (AMD EPYC, Intel Xeon).", "rev-vdW-DF2 relaxations from a saddle's two sides in VASP, with the learned potential PET-MAD choosing the steps, 2 runs (43 atoms): 8,074 to 15,796 s each on 16 vCPUs (AMD EPYC).", "rev-vdW-DF2 band between two minima in VASP, with the learned potential PET-MAD choosing the steps, 2 runs (43 atoms): 17,568 to 21,040 s each on 32 vCPUs (AMD EPYC).", "rev-vdW-DF2 relaxation of a molecule, and its single points in four functionals, in VASP, 2 runs (2 atoms): 132 to 182 s each on 16 vCPUs (AMD EPYC)."]}